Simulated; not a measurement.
{"formula": "Ba14Ir3Au6", "space_group": "P3m1", "property": "Mössbauer parameters", "of": {"nucleus": "193Ir"}, "method": {"name": "r²SCAN", "program": "dft", "known_error": "These runs use's own PAW data, which differ from the ground state's."}, "notes": ["Spin–orbit coupling is left out, which can move the gradients at and beside Ir and Au. In our tests it moved some heavy elements' by next to nothing, and Bi's in Bi₂Se₃ by over half."], "structure": {"cell": {"a": 11.382, "c": 7.927}, "sites": [["Ba", "1a", 0, 0, 0], ["Ba", "1b", "1/3", "2/3", 0.4895], ["Ba", "3d", 0.1223, 0.8777, 0.5524], ["Ba", "3d", 0.2106, 0.7894, 0.0398], ["Ba", "3d", 0.5439, 0.4561, 0.701], ["Ba", "3d", 0.7935, 0.2065, 0.2374], ["Ir", "1a", 0, 0, 0.3579], ["Ir", "1b", "1/3", "2/3", 0.8482], ["Ir", "1c", "2/3", "1/3", 0.4662], ["Au", "3d", 0.4783, 0.5217, 0.3082], ["Au", "3d", 0.8535, 0.1465, 0.8213]], "relaxed_in": "r²SCAN", "starting_structure": "a calculated one from the Alexandria database"}, "values": {"sites": {"Ir1": {"isomer_shift_mm_per_s": 2.73, "quadrupole_splitting_mm_per_s": 1.18, "Vzz_1e21_V_per_m2": 7.66, "asymmetry": 0, "Vzz_axis": "along c (towards a neighbouring Ba)"}, "Ir2": {"isomer_shift_mm_per_s": 2.79, "quadrupole_splitting_mm_per_s": 1.73, "Vzz_1e21_V_per_m2": 11.2, "asymmetry": 0, "Vzz_axis": "along c (towards a neighbouring Ba)"}, "Ir3": {"isomer_shift_mm_per_s": 2.99, "quadrupole_splitting_mm_per_s": 0.62, "Vzz_1e21_V_per_m2": 4.04, "asymmetry": 0, "Vzz_axis": "along c"}}, "mean_isomer_shift_mm_per_s": 2.84}, "ground_state": {"method": "r²SCAN", "program": "dft", "energy_above_hull_meV_per_atom": null, "magnetic_order": "none"}, "notes_on_the_results": {"notes": ["The parameters are for atoms at rest. Velocities are for the γ ray of 73 keV. The splitting has the sign of eQVzz, for the ground level's tabulated quadrupole moment Q of +751 mb (Stone, IAEA, INDC(NDS)-0833, 2021). A site's number counts its element's sites in the structure's order.", "By Löwdin's projections in the DFT code, Ir1's d orbitals hold 8.31 electrons, and dxy + dx²−y² − (dxz + dyz)/2 − dz² is +0.05, with z along the axis of Vzz; Ir2's d orbitals hold 8.33 electrons, and dxy + dx²−y² − (dxz + dyz)/2 − dz² is +0.07, with z along the axis of Vzz; Ir3's d orbitals hold 8.34 electrons, and dxy + dx²−y² − (dxz + dyz)/2 − dz² is 0.00, with z along the axis of Vzz. These counts move charge from anions to cations, so they compare only between sites with like neighbours, and to about 0.03 electron. A positive imbalance makes Vzz more positive, but uneven p orbitals, which aren't counted, often outweigh it.", "The isomer shift is against Ir metal, from the density at the nucleus by a straight line that is fitted to the measured shifts of 7 sites. So few sites make the known error itself unsure, and five of them are complex ions, which we calculated in salts of our own choice.", "The remaining notes are on the crystal's structure and ground state.", "We don't give the energy above the hull, which is in doubt."]}, "run_times": {"this_property": ["r²SCAN single point with electric field gradients (23 atoms, 243 k-points): 2.8 min on 4 vCPUs (Intel Xeon).", "r²SCAN single point with electric field gradients on a coarser k-mesh as a check (23 atoms, 144 k-points): 2.4 min on 4 vCPUs (Intel Xeon).", "r²SCAN single point (23 atoms, 144 k-points): 2.2 min on 16 vCPUs (Intel Xeon).", "Together these used 57 vCPU-minutes."]}}